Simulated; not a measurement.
{"formula": "ScPdAu4", "space_group": "C2/m", "property": "orbital make-up of the electronic states", "method": {"name": "r²SCAN, with Löwdin's projections of the states", "program": "our DFT code", "known_error": "In our tests on 61 crystals, our DFT code and VASP agreed within 0.05 eV on a centre and 1 point on a share nine times in ten, but another choice of orbitals often changes a share by 10 to 60% of itself, and typically moves a centre by 0.1 eV, or by 0.3 for an early metal's d and 0.7 for a metal's p."}, "notes": ["Our DFT code projects the states on free atoms' orbitals, made orthogonal by Löwdin's method, and our own script averages over energy, so counts and shares are approximate.", "A shell's centre is the mean energy of the middle 80% of its filled states, over all its element's atoms, and its marks are the means around their 10% and 90% points. Its count includes its share of the bonds, so a formally empty shell has one too.", "Energies are from the Fermi level, and states are counted down to −12 eV, or −17 for Sc 3d. A shell may have gaps between its marks, so its centre is a mean and needn't be a level. Weight in a distant band can pull a mark far out, and the centre too.", "Densities of states are of both spins, and are converged to about 5%, except beside narrow peaks and in dips. Those at the Fermi level are averaged over about 0.1 eV, so beside a steep edge they take in its tail.", "The d shell of Sc is wide enough to take in part of the neighbours' states, so its weight in the filled states and at the Fermi level can be too high.", "These states are calculated without spin–orbit coupling, which would split Au 5d."], "caution": "Some of these results are doubtful; see the notes after them.", "values": {"filled_shells": {"Sc 3d": {"electrons_per_atom": 1.8, "centre_eV": -3.04, "lower_mark_eV": -6.4, "upper_mark_eV": -0.3}, "Pd 4d": {"electrons_per_atom": 9.4, "centre_eV": -2.66, "lower_mark_eV": -5.1, "upper_mark_eV": -1.3}, "Au 5d": {"electrons_per_atom": 9.7, "centre_eV": -4.73, "lower_mark_eV": -6.4, "upper_mark_eV": -2.7}}, "states_at_the_fermi_level_per_eV_per_atom": 0.42, "mean_states_per_eV_per_atom_in_ranges_from_the_fermi_level": {"−1.5 to 0 eV": 0.44, "−0.3 to 0 eV": 0.4, "0 to 0.3 eV": 0.45, "0 to 1.5 eV": 0.46}, "shares_at_the_fermi_level_percent": {"Sc 3d": 35, "Au 5d": 12, "Pd 4d": 11, "the rest": 42}, "states_at_the_fermi_level_per_eV_per_atom_of_its_element": {"Sc 3d": 0.88, "Pd 4d": 0.28, "Au 5d": 0.076}}, "structure": {"cell": {"a": 5.08, "b": 8.713, "c": 5.057, "beta": 112.38}, "sites": [["Sc", "2a", 0, 0, 0], ["Pd", "2d", 0, 0.5, 0.5], ["Au", "4g", 0, 0.3351, 0], ["Au", "4h", 0, 0.1652, 0.5]], "relaxed_in": "r²SCAN", "starting_structure": "a calculated one from the Alexandria database"}, "ground_state": {"method": "r²SCAN", "program": "our DFT code", "energy_above_hull_meV_per_atom": 44, "magnetic_order": "none"}, "notes_on_the_results": {"notes": ["Within 1.5 eV of the Fermi level the density of states, per eV and atom and averaged over about 0.1 eV, is highest (0.81) at the lower end of that range. Within 1.5 eV of the Fermi level it is lowest (0.27) at +0.60 eV.", "The rest of the states lies in shells that aren't named, such as most elements' outer s, or in no orbital, as between the atoms. At the Fermi level it is so large that the named shells are a poor description. Most metals' empty p shells aren't projected on, so their neighbours' counts and shares take in part of that weight."]}, "run_times": {"this_property": ["Our DFT code, r²SCAN single point with density of states (6 atoms, 648 k-points, 3,584-point k-mesh for the density of states): 30 s on 16 vCPUs (AMD EPYC)."]}}